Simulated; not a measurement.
{"formula": "Mg6Ni16Si7", "space_group": "Fm-3m", "property": "orbital make-up of the electronic states", "method": {"name": "r²SCAN, with Löwdin's projections of the states", "program": "our DFT code", "known_error": "In our tests on 61 crystals, our DFT code and VASP agreed within 0.05 eV on a centre and 1 point on a share nine times in ten, but another choice of orbitals often changes a share by 10 to 60% of itself, and typically moves a centre by 0.1 eV, or by 0.3 for an early metal's d and 0.7 for a metal's p."}, "notes": ["Our DFT code projects the states on free atoms' orbitals, made orthogonal by Löwdin's method, and our own script averages over energy, so counts and shares are approximate.", "A shell's centre is the mean energy of the middle 80% of its filled states, over all its element's atoms, and its marks are the means around their 10% and 90% points. Its count includes its share of the bonds, so a formally empty shell has one too.", "Energies are from the Fermi level, and states are counted down to −12 eV, or −17 for Si 3p. A shell may have gaps between its marks, so its centre is a mean and needn't be a level. Weight in a distant band can pull a mark far out, and the centre too.", "Densities of states are of both spins, and are converged to about 5%, except beside narrow peaks and in dips. Those at the Fermi level are averaged over about 0.1 eV, so beside a steep edge they take in its tail.", "The rest of the states lies in shells that aren't named, such as most elements' outer s, or in no orbital, as between the atoms. Most metals' empty p shells aren't projected on, so their neighbours' counts and shares take in part of that weight."], "values": {"filled_shells": {"Ni 3d": {"electrons_per_atom": 9.0, "centre_eV": -2.19, "lower_mark_eV": -4.1, "upper_mark_eV": -0.9}, "Si 3p": {"electrons_per_atom": 3.4, "centre_eV": -4.5, "lower_mark_eV": -6.6, "upper_mark_eV": -1.3}}, "states_at_the_fermi_level_per_eV_per_atom": 0.58, "mean_states_per_eV_per_atom_in_ranges_from_the_fermi_level": {"−1.5 to 0 eV": 1.08, "−0.3 to 0 eV": 0.53, "0 to 0.3 eV": 0.37, "0 to 1.5 eV": 0.34}, "shares_at_the_fermi_level_percent": {"Ni 3d": 67, "Si 3p": 18, "the rest": 15}, "states_at_the_fermi_level_per_eV_per_atom_of_its_element": {"Ni 3d": 0.7, "Si 3p": 0.43}}, "structure": {"cell": {"a": 11.206}, "sites": [["Mg", "24e", 0.2951, 0, 0], ["Ni", "32f", 0.118, 0.118, 0.118], ["Ni", "32f", 0.3314, 0.3314, 0.3314], ["Si", "4a", 0, 0, 0], ["Si", "24d", 0, 0.25, 0.25]], "relaxed_in": "r²SCAN", "starting_structure": "a calculated one from the Materials Project"}, "ground_state": {"method": "r²SCAN", "program": "our DFT code", "energy_above_hull_meV_per_atom": 0, "magnetic_order": "none"}, "notes_on_the_results": {"notes": ["Within 1.5 eV of the Fermi level the density of states, per eV and atom and averaged over about 0.1 eV, is highest (2.24) at −1.35 eV. It stays above half of that from −2.12 to −1.12 eV, which reaches beyond those 1.5 eV. Within 1.5 eV of the Fermi level it is lowest (0.20) at +0.30 eV."]}, "run_times": {"this_property": ["Our DFT code, r²SCAN single point with density of states (29 atoms, 6×6×6 k-mesh, 10×10×10 k-mesh for the density of states): 38 s on 16 vCPUs (AMD EPYC)."]}}